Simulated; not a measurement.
{"formula": "Pd2CuAg", "space_group": "R3m", "property": "optical response and colour of a metal", "method": {"name": "r²SCAN", "program": "dft", "known_error": "In our tests on 21 metals, its reflectance near 633 nm missed the measured one by 4 percentage points in the median, but by 19 to 28 in copper, TiN and AuAl₂, and in an earlier test by 38 in VN."}, "notes": ["The spectrum is that of independent particles, without local fields or spin–orbit coupling. The free electrons' damping isn't calculated, but taken as 0.1 eV. The transitions between bands are smeared by 0.1 eV, and their lifetimes, which would smooth peaks and dips, are left out.", "A reflectance is a flat surface's at normal incidence, and the colour is that of its mirror reflection in daylight. They and ε are means over polarisations. The film is free-standing and has that mean ε, and the sunlight is AM1.5G. The sphere is far smaller than the wavelength, and a value for a range is a mean over photon energy.", "r²SCAN puts the filled d bands of Cu and Ag too high, so any transitions from them begin too low, in a true metal by some tenths of an eV.", "The lowest plasmon is taken as the first energy at which ε₁ rises through zero with an ε₂ under 2, or under 5 if that zero is sharp."], "values": {"unscreened_plasma_energy_of_free_electrons_eV": 6.32, "least_unscreened_plasma_energy_over_polarisations_eV": 5.6, "polarisation_of_plasmon_and_onset": "across c", "lowest_plasmon_eV": null, "interband_onset_eV": null, "reflectance_percent": {"450 nm": 57, "550 nm": 60, "633 nm": 62, "650 nm": 62}, "permittivity_at_633_nm": {"ε1": -7.8, "ε2": 17}, "interband_ε2": {"0.5 eV": 29, "0.75 eV": 29, "1 eV": 26, "1.25 eV": 23, "1.5 eV": 21, "2 eV": 16, "3 eV": 9.8, "5 eV": 5.4}, "plasmonic_quality_−ε1/ε2_at_633_nm": 0.46, "colour_CIELAB": {"L*": 82, "a*": 0, "b*": 3, "C*": 3}, "sunlight_absorbed_by_an_opaque_piece_percent": 33, "daylight_through_a_10_nm_film_percent": 27, "width_of_hyperbolic_range_eV": 0.0, "absorption_of_a_small_sphere_in_water_um2_per_um3": {"400 to 700 nm": 20, "700 to 1350 nm": 5.1}, "mean_interband_ε2_from_800_to_2500_nm": 25}, "structure": {"cell": {"a": 2.77, "c": 26.536}, "sites": [["Pd", "3a", 0, 0, 0], ["Pd", "3a", 0, 0, 0.1782], ["Cu", "3a", 0, 0, 0.5892], ["Ag", "3a", 0, 0, 0.4223]], "relaxed_in": "r²SCAN", "starting_structure": "a calculated one from the Alexandria database"}, "ground_state": {"method": "r²SCAN", "program": "dft", "energy_above_hull_meV_per_atom": 33, "magnetic_order": "none"}, "notes_on_the_results": {"notes": ["The free electrons' plasma energy is 6.32 eV (6.6 across c and 5.6 along c). The plasmon is given for light polarised across c, where the crystal conducts best. That polarisation's ε₁ first rises through zero at 7.31 eV, but with an ε₂ of 2.3 that is too damped to count as a plasmon. With such a loss a zero counts only if its width is under a fifth of its energy, and this one's width is 4.10 eV. That polarisation has no plasmon up to 24 eV.", "For light polarised across c, the ε₂ of the transitions between bands is already over 1 at 0.3 eV, the lowest energy that is looked at, so no onset is given.", "At 633 nm, depending on the polarisation, it reflects 60% across c and 65% along c, a contrast of 5 points.", "The absorption of a small sphere of it in water has no strong, clear peak between 0.5 and 5 eV, but rises to 88 μm² per μm³ by 5 eV. The sphere's plasmon needs ε₁ near −3.5 and a small ε₂.", "From 7.21 eV to 7.30 eV, ε₁ is negative for one polarisation and positive for another. But to count as hyperbolic it has to be larger in size than ε₂ in both, and no such range is 0.05 eV wide. Within that stretch it comes nearest at 7.27 eV, where ε is −0.05 + 2.3i across c and 0.05 + 2.2i along c."]}, "run_times": {"this_property": ["r²SCAN single point with independent-particle optics (4 atoms, 1,024 k-points, 69 bands, k·p interpolation between the k-points): 77 s on 4 vCPUs (Intel Xeon)."]}}